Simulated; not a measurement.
{"formula": "MgCo4O8", "space_group": "C2/m", "property": "effective masses", "method": {"name": "r²SCAN+U without spin–orbit coupling or phonons, as the bare bands' conductivity masses, averaged over each edge's carriers at 300 K", "program": "The DFT code and BoltzTraP2 26.3.1"}, "notes": ["A carrier's mass is the harmonic mean over directions.", "The distance to the next band is the least at one k-point, among the states within 0.1 eV of the edge.", "The moments are held in their order, which a real crystal may have lost at 300 K. Another order, even of nearly the same energy, can halve or double a heavy mass.", "Values are capped at 50 mₑ. A heavier mass is only rough, and the interpolation's noise can make it far too light.", "These masses can depend strongly on the U, and with the same U two codes differed by a quarter in one of our tests. Real carriers in such a crystal may hop as small polarons, which are left out.", "The remaining notes are on the crystal's structure and ground state.", "In our tests on oxides, the gap in r²SCAN with a U missed measured ones by 0.5 eV on average, and was about as often too wide as too narrow.", "r²SCAN+U can choose the wrong magnetic order, or give one to a crystal that really has none."], "caution": "Some of these results are doubtful; see the notes after them.", "structure": {"cell": {"a": 9.862, "b": 5.681, "c": 5.585, "beta": 126.13}, "sites": [["Mg", "2a", 0, 0, 0], ["Co", "2b", 0, 0.5, 0], ["Co", "2d", 0, 0.5, 0.5], ["Co", "4e", 0.25, 0.25, 0], ["O", "4i", 0.2581, 0, 0.2317], ["O", "4i", 0.261, 0, 0.7949], ["O", "8j", 0.0164, 0.271, 0.7706]], "relaxed_in": "r²SCAN+U (U = 2.3 eV on Co)", "starting_structure": "a calculated one from the Materials Project"}, "values": {"electron_mass_mₑ": 6.2, "electron_masses_by_direction_mₑ": {"along a": 3.9, "along b": 4.5, "normal to the ab plane": "over 50"}, "electron_density_of_states_mass_mₑ": 9.5, "effective_density_of_conduction_states_at_300_K_per_cm3": 7.3e+20, "distance_to_the_next_conduction_band_of_its_spin_eV": 0.0, "hole_mass_mₑ": 3.9, "hole_masses_by_direction_mₑ": {"along a": 2.6, "normal to the ab plane": 4.4, "along b": 6.8}, "hole_density_of_states_mass_mₑ": 5.2, "effective_density_of_valence_states_at_300_K_per_cm3": 3e+20, "distance_to_the_next_valence_band_of_its_spin_eV": 0.01}, "ground_state": {"method": "r²SCAN+U", "program": "dft", "energy_above_hull_meV_per_atom": 113, "magnetic_order": "antiferromagnetic"}, "notes_on_the_results": {"notes": ["Electrons: 3.87 mₑ along a, 4.47 along b and 250 normal to the ab plane, with a harmonic mean of 6.18. Their density-of-states mass, with all bands and valleys, is 9.48 mₑ. At the edge's own wavevector, the next band of its spin lies 0.01 eV higher. Among the states within 0.1 eV of the edge, that vertical distance falls to zero.", "The magnetic cell is twice as large as the crystal's primitive cell. That folds the bands, so the next band can be the same one, brought from another wavevector.", "The remaining notes are on the crystal's structure and ground state.", "The crystal's structure is within 0.1 Å of space group R-3m.", "Another structure of this formula, one from the Materials Project in space group C2, lies 19 meV per atom below the crystal."], "on_the_method": {"known_error": "We have no test on magnets or on bands as narrow as its electrons' and holes', whose masses depend strongly on the functional and the U, and whose real carriers often hop as small polarons."}}, "run_times": {"this_property": ["r²SCAN+U single point with band energies, 5 runs (26 atoms, 180 k-points, spin-polarised): from 70 s (bands at 122 k-points) to 3.4 min (bands at 320 k-points) on 16 vCPUs, summing to 10 min.", "BoltzTraP2, band interpolation and Boltzmann transport (26 atoms, 26 bands, 482 irreducible k-points): 26 s on 4 vCPUs (AMD EPYC).", "Together these used 2.7 vCPU-hours."]}}